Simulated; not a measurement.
{"formula": "EuNpO4", "space_group": "R-3m", "property": "optical response and colour of a metal", "method": {"name": "r²SCAN+U (U = 1 eV on Np)", "program": "dft", "known_error": "In our tests on 21 metals, its reflectance near 633 nm missed the measured one by 4 percentage points in the median, but by 19 to 28 in copper, TiN and AuAl₂, and in an earlier test by 38 in VN."}, "notes": ["The spectrum is that of independent particles, without local fields or spin–orbit coupling. The free electrons' damping isn't calculated, but taken as 0.1 eV. The transitions between bands are smeared by 0.1 eV, and their lifetimes, which would smooth peaks and dips, are left out.", "A reflectance is a flat surface's at normal incidence, and the colour is that of its mirror reflection in daylight. They and ε are means over polarisations. The film is free-standing and has that mean ε, and the sunlight is AM1.5G. The sphere is far smaller than the wavelength, and a value for a range is a mean over photon energy. The dip is the lowest clear local minimum from 390 to 750 nm, and its place is only rough.", "The remaining notes are on the crystal's structure and ground state.", "r²SCAN can make the volume of a compound of divalent Eu 5% too small. It also binds trivalent Eu too weakly, by about 0.6 eV for each Eu atom beyond its usual error, in our test against measurement.", "The ground state's moments on neptunium are the spins alone, without the orbital moments that spin–orbit coupling brings. The real moments on neptunium, and their order, may be quite different, or they may vanish.", "An order of f orbitals can distort a crystal far more here than it really does.", "r²SCAN+U can choose the wrong magnetic order, or give one to a crystal that really has none."], "caution": "Some of these results are doubtful; see the notes after them.", "structure": {"cell": {"a": 3.9, "c": 17.916}, "sites": [["Eu", "3a", 0, 0, 0], ["Np", "3b", 0, 0, 0.5], ["O", "6c", 0, 0, 0.1328], ["O", "6c", 0, 0, 0.3831]], "relaxed_in": "r²SCAN+U (U = 1 eV on Np)", "starting_structure": "a calculated one, made by putting other elements into a structure from the Materials Project or the Crystallography Open Database and relaxing it with the learned potential PET-OMat"}, "values": {"unscreened_plasma_energy_of_free_electrons_eV": null, "polarisation_of_plasmon_and_onset": "none, as they are those of the mean ε", "lowest_plasmon_eV": null, "interband_onset_eV": 1.04, "reflectance_percent": {"450 nm": 22, "550 nm": 23, "633 nm": 24, "650 nm": 24}, "permittivity_at_633_nm": {"ε1": 8.2, "ε2": 2.1}, "dip_in_reflectance": {"wavelength_nm": 510, "reflectance_percent": 19}, "interband_ε2": {"0.5 eV": 0.15, "0.75 eV": 0.47, "1 eV": 0.94, "1.25 eV": 0.86, "1.5 eV": 0.44, "2 eV": 2.4, "3 eV": 2.9, "5 eV": 4.2}, "colour_CIELAB": {"L*": 54, "a*": 5, "b*": 2, "C*": 5}, "sunlight_absorbed_by_an_opaque_piece_percent": 79, "daylight_through_a_10_nm_film_percent": 69, "width_of_hyperbolic_range_eV": null, "absorption_of_a_small_sphere_in_water_um2_per_um3": {"400 to 700 nm": 5.9, "700 to 1350 nm": 1.0}, "mean_interband_ε2_from_800_to_2500_nm": 0.64}, "ground_state": {"method": "r²SCAN+U", "program": "dft", "energy_above_hull_meV_per_atom": 0, "magnetic_order": "ferromagnetic"}, "notes_on_the_results": {"notes": ["In this method it is a semimetal, whose few free carriers depend on how the Fermi level is smeared. Their plasma energy comes out about 0.5 eV (0.6 across c and 0.3 along c), which is too rough to count as a value, and the plasmon gets none either.", "Up to 8 eV, the mean ε₂ of the transitions between bands has 5 peaks, of which the lowest in energy and the most prominent are 1.0 at 1.1 eV, 3.7 at 2.2 eV, 4.2 at 4.1 eV and 4.4 at 5.2 eV. It first reaches 1 at 1.04 eV.", "At 633 nm, depending on the polarisation, the reflectance runs from 21 to 28%, a contrast of 7 points.", "Between 0.5 and 5 eV, a small sphere of it in water absorbs with its most prominent peak at 2.32 eV, where its cross-section for each volume is 8.2 μm² per μm³ and ε is 6.1 + 4.5i for the polarisation that absorbs most. By 5 eV that cross-section has risen further, to 25. The sphere's plasmon needs ε₁ near −3.5 and a small ε₂.", "Between 0.3 and 8 eV, ε₁ has opposite signs for two polarisations over no range that is 0.05 eV wide, so it isn't hyperbolic.", "These are the figures of the magnetic order that is given, and can change much with that order. The plasma energy and colour can be far off if the moments are false. Correlation, which makes the electrons of a narrow f band heavier, is left out, so the real plasma energies are probably lower. Its magnetic order, with its orbitals, has less symmetry than the structure, and so adds to any difference between polarisations. Domains, or warmth, would average that part out. r²SCAN+U misplaces the f levels of Eu and Np, so the transitions from or to them are unreliable.", "The order of its spins splits polarisations that the structure makes alike, so its contrast between polarisations and any hyperbolic range may owe something to that order, and aren't given as values.", "The remaining notes are on the crystal's structure and ground state.", "Its Eu has a moment of about 6 μB, which marks it as trivalent, or nearly so. The real trivalent ion has no moment in its ground state, since its orbital moment, which is left out here, cancels its spin. r²SCAN+U also puts its one empty majority-spin 4f level at or just above the Fermi level, which closes any real gap or makes it far too narrow.", "The gap depends on the magnetic order: on the k-points of the final runs in r²SCAN+U, an order with opposed spins at +4.3 meV per Eu or Np atom has a gap of about 0.3 eV, where the given order has none.", "An order of the f orbitals strains the crystal by up to 1.4% and shifts atoms by up to 0.02 Å, which is averaged out in the structure that is given.", "r²SCAN puts europium's filled 4f states too high, which often closes a gap, and then makes its magnetic order unreliable. In that functional the crystal's electrons nearly fill whole bands, so the real one may well be a semiconductor.", "Spin–orbit coupling takes the ground state's density of states at the Fermi level from 0.21 to 0.26 per eV per atom."]}, "run_times": {"this_property": ["r²SCAN+U single point with independent-particle optics (6 atoms, 1,280 k-points, 50 empty bands, k·p interpolation between the k-points, spin-polarised): 35 min on 16 vCPUs (AMD EPYC)."]}}